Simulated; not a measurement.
{"formula": "FeCoRh6", "space_group": "P4/mmm", "property": "optical response and colour of a metal", "method": {"name": "r²SCAN", "program": "dft", "known_error": "In our tests on 21 metals, its reflectance near 633 nm missed the measured one by 4 percentage points in the median, but by 19 to 28 in copper, TiN and AuAl₂, and in an earlier test by 38 in VN."}, "notes": ["The spectrum is that of independent particles, without local fields or spin–orbit coupling. The free electrons' damping isn't calculated, but taken as 0.1 eV. The transitions between bands are smeared by 0.1 eV, and their lifetimes, which would smooth peaks and dips, are left out.", "A reflectance is a flat surface's at normal incidence, and the colour is that of its mirror reflection in daylight. They and ε are means over polarisations. The film is free-standing and has that mean ε, and the sunlight is AM1.5G. The sphere is far smaller than the wavelength, and a value for a range is a mean over photon energy.", "These are the figures of the magnetic order that is given, and can change much with that order. The plasma energy and colour can be far off if the moments are false.", "The lowest plasmon is taken as the first energy at which ε₁ rises through zero with an ε₂ under 2, or under 5 if that zero is sharp. The strongest peak of energy loss can lie far higher. Over 8 eV ε₁ often grazes zero, so the plasmon can be many eV wide, and another zero could have counted. Its energy hasn't been tested against measurement.", "The remaining notes are on the crystal's structure and ground state.", "r²SCAN puts the magnetic metals Cr, Fe and Co too low in energy beside many of their compounds, so one that has been made can seem unstable, most of all where that element is among its competing phases.", "r²SCAN can give a metal moments that are too large, or that the real one lacks, and can choose the wrong order."], "values": {"unscreened_plasma_energy_of_free_electrons_eV": 6.19, "least_unscreened_plasma_energy_over_polarisations_eV": 6.01, "polarisation_of_plasmon_and_onset": "none, as they are those of the mean ε", "lowest_plasmon_eV": 8.82, "interband_onset_eV": null, "reflectance_percent": {"450 nm": 73, "550 nm": 75, "633 nm": 75, "650 nm": 75}, "permittivity_at_633_nm": {"ε1": -23, "ε2": 36}, "interband_ε2": {"0.5 eV": 122, "0.75 eV": 94, "1 eV": 90, "1.25 eV": 56, "1.5 eV": 48, "2 eV": 34, "3 eV": 16, "5 eV": 5.1}, "plasmonic_quality_−ε1/ε2_at_633_nm": 0.63, "colour_CIELAB": {"L*": 89, "a*": 0, "b*": 1, "C*": 1}, "sunlight_absorbed_by_an_opaque_piece_percent": 23, "daylight_through_a_10_nm_film_percent": 11, "width_of_hyperbolic_range_eV": 0.0, "absorption_of_a_small_sphere_in_water_um2_per_um3": {"400 to 700 nm": 8.0, "700 to 1350 nm": 2.1}, "mean_interband_ε2_from_800_to_2500_nm": 79}, "structure": {"cell": {"a": 3.768, "c": 7.544}, "sites": [["Fe", "1a", 0, 0, 0], ["Co", "1b", 0, 0, 0.5], ["Rh", "1c", 0.5, 0.5, 0], ["Rh", "1d", 0.5, 0.5, 0.5], ["Rh", "4i", 0, 0.5, 0.2527]], "relaxed_in": "r²SCAN", "starting_structure": "a calculated one from the Alexandria database"}, "ground_state": {"method": "r²SCAN", "program": "dft", "energy_above_hull_meV_per_atom": 29, "magnetic_order": "ferromagnetic"}, "notes_on_the_results": {"notes": ["The free electrons' plasma energy is 6.19 eV (6.3 across c and 6.0 along c). With the transitions between bands, the lowest plasmon lies at 8.82 eV, where the mean ε₁ rises through zero and ε₂, with the free electrons' part, is 1.7.", "The mean ε₂ of the transitions between bands is already over 1 at 0.3 eV, the lowest energy that is looked at, so no onset is given. A clear window, in which it stays under 1 just above the plasmon, is looked for only where the plasmon lies under 5 eV.", "The absorption of a small sphere of it in water has no strong, clear peak between 0.5 and 5 eV, but rises to 93 μm² per μm³ by 5 eV. The sphere's plasmon needs ε₁ near −3.5 and a small ε₂."]}, "run_times": {"this_property": ["r²SCAN single point with independent-particle optics (8 atoms, 800 k-points, 400-point k-mesh for the optics, 147 bands, k·p interpolation between the k-points, spin-polarised): 7.1 min on 4 vCPUs (Intel Xeon)."]}}